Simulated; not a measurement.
{"formula": "Rb2Li2CeTe4", "space_group": "C2/m", "property": "electric field gradients and quadrupole couplings", "method": {"name": "r²SCAN+rVV10", "program": "dft", "known_error": "In our tests on 74 crystals, 83 quadrupole couplings of various elements lay typically 10% from the measured ones, and within 25% four times in five, though small ones can be far off."}, "notes": ["The gradients are for atoms at rest. Vzz is the tensor's principal value of largest size. A coupling is the size of eQVzz/h, for the isotope's tabulated quadrupole moment Q (Stone, IAEA, INDC(NDS)-0833, 2021). A site's number counts its element's sites in the structure's order.", "Spin–orbit coupling is left out, which can move the gradients at and beside Ce and Te. In our tests it moved some heavy elements' by next to nothing, and Bi's in Bi₂Se₃ by over half.", "The remaining notes are on the crystal's structure and ground state.", "r²SCAN leaves the 4f electron of trivalent Ce at the Fermi level, which can make an insulator a metal. A partly filled 4f shell has several states in r²SCAN, and a calculation can end in one that is up to 0.1 eV per atom above the lowest.", "Without spin–orbit coupling, a narrow gap in r²SCAN+rVV10 of a compound of Sb, Te, Hg or Tl can be too wide as well as too narrow.", "With spin–orbit coupling a gap in r²SCAN+rVV10 is usually too narrow, so it needn't be nearer the real one than the gap without."], "caution": "The crystal's structure or ground state is in some doubt; see the notes after the results.", "values": {"sites": {"Rb": {"Vzz_1e21_V_per_m2": -1.31, "asymmetry": 0.03, "isotope": "87Rb", "quadrupole_coupling_size_MHz": 4.23, "highest_NQR_line_MHz": 2.12}, "Li": {"Vzz_1e21_V_per_m2": -0.031, "asymmetry": 0.34, "Vzz_axis": "along b", "isotope": "7Li", "quadrupole_coupling_size_MHz": 0.03, "highest_NQR_line_MHz": 0.015}, "Ce": {"Vzz_1e21_V_per_m2": null}, "Te1": {"Vzz_1e21_V_per_m2": -3.55, "asymmetry": 0.79}, "Te2": {"Vzz_1e21_V_per_m2": -2.84, "asymmetry": 0.04}}}, "structure": {"cell": {"a": 16.594, "b": 4.597, "c": 8.405, "beta": 109.73}, "sites": [["Rb", "4i", 0.1371, 0, 0.5659], ["Li", "4i", 0.3188, 0, 0.0118], ["Ce", "2a", 0, 0, 0], ["Te", "4i", 0.1957, 0, 0.1762], ["Te", "4i", 0.4854, 0, 0.2378]], "relaxed_in": "r²SCAN+rVV10", "starting_structure": "a calculated one from the Alexandria database"}, "ground_state": {"method": "r²SCAN+rVV10", "program": "dft", "energy_above_hull_meV_per_atom": 17, "magnetic_order": "none"}, "notes_on_the_results": {"notes": ["In 10²¹ V/m², Vzz comes out as +5.4 (asymmetry 0.33) at Ce. That isn't given as a value, since the f shell may be partly filled, and this calculation can't be relied on for which of its orbitals are filled.", "The remaining notes are on the crystal's structure and ground state.", "Its Ce comes out tetravalent, with no moment, which is doubtful in a compound without N, O, F or Cl: in our tests Ce was trivalent in all 30 such compounds that had a gap and a measured structure, though most of their formulas ask for that. So the real crystal, if it exists, may have moments on Ce, and then a narrower gap or none, whatever the method's usual error."]}, "run_times": {"this_property": ["r²SCAN+rVV10 single point with electric field gradients (9 atoms, 128 k-points): 59 s on 4 vCPUs (Intel Xeon)."]}}